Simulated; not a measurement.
{"formula": "Y3CuAg2", "space_group": "P4/mmm", "property": "optical response and colour of a metal", "method": {"name": "r²SCAN", "program": "dft", "known_error": "In our tests on 21 metals, its reflectance near 633 nm missed the measured one by 4 percentage points in the median, but by 19 to 28 in copper, TiN and AuAl₂, and in an earlier test by 38 in VN."}, "notes": ["The spectrum is that of independent particles, without local fields or spin–orbit coupling. The free electrons' damping isn't calculated, but taken as 0.1 eV. The transitions between bands are smeared by 0.1 eV, and their lifetimes, which would smooth peaks and dips, are left out.", "A reflectance is a flat surface's at normal incidence, and the colour is that of its mirror reflection in daylight. They and ε are means over polarisations. The film is free-standing and has that mean ε, and the sunlight is AM1.5G. The sphere is far smaller than the wavelength, and a value for a range is a mean over photon energy.", "r²SCAN puts the filled d bands of Ag too high, so any transitions from them begin too low, in a true metal by some tenths of an eV.", "The lowest plasmon is taken as the first energy at which ε₁ rises through zero with an ε₂ under 2, or under 5 if that zero is sharp. The strongest peak of energy loss can lie far higher. Over 8 eV ε₁ often grazes zero, so the plasmon can be many eV wide, and another zero could have counted. Its energy hasn't been tested against measurement."], "values": {"unscreened_plasma_energy_of_free_electrons_eV": 4.76, "least_unscreened_plasma_energy_over_polarisations_eV": 4.58, "polarisation_of_plasmon_and_onset": "none, as they are those of the mean ε", "lowest_plasmon_eV": 11.61, "interband_onset_eV": null, "reflectance_percent": {"450 nm": 35, "550 nm": 39, "633 nm": 52, "650 nm": 54}, "permittivity_at_633_nm": {"ε1": -3.8, "ε2": 6.4}, "interband_ε2": {"0.5 eV": 62, "0.75 eV": 51, "1 eV": 28, "1.25 eV": 11, "1.5 eV": 6.9, "2 eV": 6.1, "3 eV": 5.6, "5 eV": 6.4}, "plasmonic_quality_−ε1/ε2_at_633_nm": 0.59, "colour_CIELAB": {"L*": 70, "a*": 6, "b*": 7, "C*": 10}, "sunlight_absorbed_by_an_opaque_piece_percent": 38, "daylight_through_a_10_nm_film_percent": 52, "width_of_hyperbolic_range_eV": 0.0, "absorption_of_a_small_sphere_in_water_um2_per_um3": {"400 to 700 nm": 33, "700 to 1350 nm": 7.0}, "mean_interband_ε2_from_800_to_2500_nm": 30}, "structure": {"cell": {"a": 3.553, "c": 10.836}, "sites": [["Y", "1a", 0, 0, 0], ["Y", "2g", 0, 0, 0.3442], ["Cu", "1d", 0.5, 0.5, 0.5], ["Ag", "2h", 0.5, 0.5, 0.1713]], "relaxed_in": "r²SCAN", "starting_structure": "a calculated one from the Alexandria database"}, "ground_state": {"method": "r²SCAN", "program": "dft", "energy_above_hull_meV_per_atom": 10, "magnetic_order": "none"}, "notes_on_the_results": {"notes": ["The free electrons' plasma energy is 4.76 eV (4.9 across c and 4.6 along c). The mean ε₁ first rises through zero at 2.80 eV, but with an ε₂ of 6.2 that is too damped to count as a plasmon. The lowest zero that is sharp, or has little loss, is the plasmon at 11.61 eV.", "Up to 8 eV, the mean ε₂ of the transitions between bands has local peaks of 9.0 at 4.3 eV and 6.9 at 5.9 eV. It is already over 1 at 0.3 eV, the lowest energy that is looked at, so no onset is given. A clear window, in which it stays under 1 just above the plasmon, is looked for only where the plasmon lies under 5 eV.", "Between 0.5 and 5 eV, a small sphere of it in water absorbs with its most prominent peak at 2.85 eV, where its cross-section for each volume is 37 μm² per μm³ and ε is 0.13 + 5.9i. By 5 eV that cross-section has risen further, to 72. The sphere's plasmon needs ε₁ near −3.5 and a small ε₂.", "From 5.79 eV to 5.90 eV, ε₁ is negative for one polarisation and positive for another, and that is the widest of several such stretches. But to count as hyperbolic it has to be larger in size than ε₂ in both, and no such range is 0.05 eV wide. Within that stretch it comes nearest at 5.85 eV, where ε is −0.41 + 6.8i across c and 0.50 + 7.1i along c."]}, "run_times": {"this_property": ["r²SCAN single point with independent-particle optics (6 atoms, 432 k-points, 102 bands, k·p interpolation between the k-points): 59 s on 4 vCPUs (AMD EPYC)."]}}